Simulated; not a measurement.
{"material": "amorphous BScO₃ on GaN", "family": "amorphous insulators on GaN and silicon carbide", "design": {"channel": "GaN", "host": "B", "guest": "Sc", "share": 0.5, "nitrogen": 0}, "what": "one cell of amorphous BScO₃", "formula": "Sc24B24O72", "method": "Quenched from the melt with the learned potential PET-MAD, which also gave the vibrations, and relaxed with its cell in r²SCAN (our DFT code). The gap with vibrations is from one snapshot, so its difference from the gap at rest is noisy. A gap is at Γ. It passes over one filled level for every 20 anions, and up to as many empty ones that are spread over fewer than ten atoms. The optical permittivity is from r²SCAN in VASP.", "check_against_measurements": {"summary": "Barriers for holes were compared with 18 photoemission values from three groups, mostly of simple oxides on GaN. A change of insulator within one group's values was 0.63 eV off, against 1.03 eV for predicting no change, but among the metal oxides alone it was hardly better than predicting no change. Barriers for electrons failed the same check (1.6 eV off, no better than no change), and oxynitrides, the interface's own dipole and the other properties are unchecked.", "properties": {"barrier for holes": {"bar": "missed, with an error in a change of 0.63 eV, where 0.5 was allowed and predicting no change gives 1.03", "least_change_taken_as_resolved": "0.65 eV"}}, "failed": {"barrier for electrons": "an error in a change of 1.63 eV, against a bar of 0.50 and 1.60 for predicting no change"}}, "known_limit": "Against 12 measured cases on GaN and SiC, ten of this method's conduction edges were within about 0.8 eV, as often high as low. MgO's was about 3 eV too low, and that of an oxide of Al and Ti 1.5 eV too high. So a change in the barrier for electrons between insulators was no better than predicting none.", "caveats": ["By our own rule, a cell is partly crystallised if its cations' strongest Bragg peak is over half a perfect crystal's. Glassy ones have 0.15 to 0.4 of it, and some lie between.", "The hybrid's gaps of these glasses can miss those of real films by about 2 eV either way. Silica's is 9.9 eV against a measured 8.9 (Afanas'ev and Stesmans, 2000), and MgO's barriers on GaN are 2.3 eV for holes and 0.1 for electrons, against a measured 1.2 and 2.8 (Supardan and colleagues, 2019)."], "quench_ps": 14.7, "partly_crystallised": false, "density_g_cm3": 2.717, "optical_permittivity_zz": 3.067, "gap_ev": {"r2scan": 4.639, "hse06": 6.024, "dielectric_dependent_pbe0": 7.651, "dielectric_dependent_pbe0_with_vibrations": 7.295}, "cations": {"B": {"anions_around": 3.167, "median_bond_angstrom": 1.384}, "Sc": {"anions_around": 5.875, "median_bond_angstrom": 2.114}}, "largest_force_left_ev_angstrom": 0.045, "structure_from_learned_potential": {"lattice_angstrom": [[11.622, 0.0, 0.0], [0.0, 11.622, 0.0], [0.0, 0.0, 11.622]], "sites_fractional": [["O", 0.7579, 0.8464, 0.8618], ["O", 0.0896, 0.5531, 0.0534], ["O", 0.254, 0.2167, 0.922], ["O", 0.3677, 0.0396, 0.5506], ["B", 0.3717, 0.0258, 0.1934], ["O", 0.0019, 0.3047, 0.9476], ["B", 0.9852, 0.4477, 0.5334], ["O", 0.1083, 0.7606, 0.4148], ["B", 0.4252, 0.547, 0.0957], ["O", 0.1293, 0.5742, 0.2516], ["O", 0.8609, 0.1016, 0.7428], ["O", 0.5192, 0.8293, 0.932], ["Sc", 0.6017, 0.9214, 0.7994], ["O", 0.9777, 0.6851, 0.1634], ["B", 0.772, 0.0708, 0.6728], ["O", 0.6418, 0.0196, 0.9448], ["B", 0.3745, 0.935, 0.6132], ["B", 0.0664, 0.6101, 0.1576], ["B", 0.1504, 0.8305, 0.3333], ["B", 0.2507, 0.1125, 0.8577], ["Sc", 0.4507, 0.4205, 0.6789], ["O", 0.3554, 0.1208, 0.1243], ["Sc", 0.3558, 0.8688, 0.9543], ["Sc", 0.7273, 0.2351, 0.4152], ["O", 0.6323, 0.6417, 0.2949], ["B", 0.7342, 0.5871, 0.9842], ["Sc", 0.2532, 0.6008, 0.9675], ["O", 0.8325, 0.6857, 0.7499], ["B", 0.5286, 0.5982, 0.2687], ["O", 0.8387, 0.404, 0.8048], ["O", 0.6998, 0.1575, 0.2663], ["Sc", 0.5956, 0.0229, 0.3049], ["O", 0.7125, 0.6847, 0.0524], ["O", 0.6536, 0.9514, 0.1692], ["O", 0.4126, 0.0354, 0.3005], ["O", 0.1916, 0.4102, 0.4005], ["Sc", 0.7577, 0.5378, 0.7249], ["B", 0.6013, 0.5495, 0.5553], ["O", 0.0429, 0.0583, 0.5414], ["O", 0.8866, 0.1859, 0.4273], ["O", 0.9779, 0.1599, 0.2042], ["O", 0.6707, 0.5647, 0.8877], ["Sc", 0.9336, 0.1867, 0.588], ["Sc", 0.3911, 0.1765, 0.4247], ["O", 0.8189, 0.5184, 0.0296], ["O", 0.2598, 0.761, 0.0712], ["O", 0.3229, 0.3177, 0.0874], ["O", 0.5194, 0.5392, 0.1662], ["O", 0.0396, 0.3333, 0.5178], ["O", 0.6792, 0.6309, 0.5334], ["O", 0.3151, 0.5376, 0.1328], ["B", 0.28, 0.3185, 0.9771], ["Sc", 0.6917, 0.7573, 0.416], ["O", 0.7151, 0.9686, 0.6682], ["O", 0.4295, 0.6166, 0.3345], ["O", 0.5026, 0.2969, 0.7786], ["O", 0.7763, 0.3972, 0.3953], ["O", 0.4272, 0.5853, 0.7308], ["O", 0.6654, 0.2074, 0.8619], ["Sc", 0.9969, 0.0682, 0.3658], ["Sc", 0.9352, 0.846, 0.2332], ["B", 0.051, 0.2432, 0.2378], ["Sc", 0.8003, 0.6181, 0.1954], ["O", 0.2202, 0.2275, 0.5175], ["Sc", 0.9654, 0.4246, 0.0618], ["O", 0.6203, 0.9149, 0.4383], ["B", 0.0943, 0.5443, 0.698], ["O", 0.3068, 0.6283, 0.5013], ["O", 0.6343, 0.7427, 0.746], ["O", 0.3484, 0.9222, 0.1377], ["O", 0.0726, 0.5348, 0.5811], ["O", 0.3209, 0.735, 0.8563], ["O", 0.8657, 0.9814, 0.3118], ["O", 0.1044, 0.2261, 0.3464], ["Sc", 0.1336, 0.3152, 0.8139], ["O", 0.8633, 0.9112, 0.0946], ["B", 0.2826, 0.8229, 0.1668], ["B", 0.8702, 0.4491, 0.3523], ["B", 0.7487, 0.7577, 0.7847], ["Sc", 0.863, 0.2393, 0.8623], ["O", 0.9831, 0.283, 0.7278], ["O", 0.7412, 0.151, 0.5884], ["O", 0.3983, 0.3129, 0.5426], ["B", 0.4076, 0.5985, 0.4493], ["Sc", 0.138, 0.5944, 0.4249], ["O", 0.4334, 0.5741, 0.9825], ["B", 0.3471, 0.2299, 0.1653], ["O", 0.1709, 0.6168, 0.7427], ["B", 0.1326, 0.3098, 0.4399], ["O", 0.895, 0.4389, 0.6175], ["O", 0.8825, 0.4679, 0.235], ["O", 0.0365, 0.4708, 0.7711], ["B", 0.6953, 0.121, 0.9412], ["Sc", 0.2282, 0.4219, 0.2295], ["O", 0.182, 0.1309, 0.7621], ["B", 0.2887, 0.3029, 0.5849], ["O", 0.3009, 0.0154, 0.8873], ["O", 0.9569, 0.4971, 0.4232], ["Sc", 0.5797, 0.0322, 0.5707], ["O", 0.5414, 0.0972, 0.7384], ["O", 0.7918, 0.1504, 0.0032], ["Sc", 0.5199, 0.6645, 0.8561], ["O", 0.0834, 0.3381, 0.1758], ["Sc", 0.1924, 0.0501, 0.6105], ["O", 0.8256, 0.7409, 0.3172], ["O", 0.2528, 0.8021, 0.2769], ["O", 0.2698, 0.8842, 0.6353], ["B", 0.5651, 0.2005, 0.789], ["O", 0.6207, 0.4668, 0.6381], ["Sc", 0.8133, 0.0679, 0.1676], ["B", 0.9358, 0.4003, 0.7291], ["O", 0.0903, 0.9247, 0.2946], ["O", 0.2592, 0.3574, 0.6827], ["O", 0.2452, 0.4157, 0.9248], ["Sc", 0.7098, 0.8649, 0.0308], ["O", 0.4764, 0.8953, 0.6517], ["O", 0.557, 0.1533, 0.4438], ["O", 0.49, 0.5382, 0.5108], ["O", 0.3479, 0.2676, 0.2747], ["Sc", 0.3055, 0.7003, 0.6856]]}, "structure_after_r2scan": {"lattice_angstrom": [[11.347, 0.319, 0.127], [0.319, 11.202, -0.227], [0.127, -0.227, 11.988]], "sites_fractional": [["O", 0.7527, 0.845, 0.8747], ["O", 0.0902, 0.5515, 0.0672], ["O", 0.2619, 0.2136, 0.9135], ["O", 0.3808, 0.0387, 0.5509], ["B", 0.451, 0.0002, 0.1851], ["O", 0.0103, 0.3082, 0.9419], ["B", 0.9773, 0.445, 0.5268], ["O", 0.1127, 0.7661, 0.4219], ["B", 0.4335, 0.535, 0.0962], ["O", 0.1289, 0.5755, 0.2598], ["O", 0.8667, 0.1038, 0.7409], ["O", 0.5144, 0.834, 0.9318], ["Sc", 0.5976, 0.9281, 0.8026], ["O", 0.9621, 0.6818, 0.1784], ["B", 0.7777, 0.0655, 0.6771], ["O", 0.6367, 0.034, 0.9503], ["B", 0.3839, 0.9367, 0.6159], ["B", 0.0617, 0.609, 0.1718], ["B", 0.1411, 0.8313, 0.3351], ["B", 0.2568, 0.1083, 0.8464], ["Sc", 0.4438, 0.4212, 0.6784], ["O", 0.4221, 0.1061, 0.1166], ["Sc", 0.3444, 0.8716, 0.9692], ["Sc", 0.7107, 0.2551, 0.4025], ["O", 0.6147, 0.6219, 0.295], ["B", 0.73, 0.5797, 0.9856], ["Sc", 0.2516, 0.6051, 0.9901], ["O", 0.8468, 0.6765, 0.7638], ["B", 0.5237, 0.5556, 0.2701], ["O", 0.836, 0.4059, 0.7957], ["O", 0.6901, 0.1745, 0.2526], ["Sc", 0.63, 0.0135, 0.3156], ["O", 0.7017, 0.6835, 0.0545], ["O", 0.5719, 0.9485, 0.1653], ["O", 0.4391, 0.0299, 0.3025], ["O", 0.1951, 0.4038, 0.3958], ["Sc", 0.7494, 0.5456, 0.7184], ["B", 0.6127, 0.5676, 0.5536], ["O", 0.0384, 0.0682, 0.5314], ["O", 0.8733, 0.2085, 0.4284], ["O", 0.9803, 0.1624, 0.2053], ["O", 0.67, 0.5578, 0.8909], ["Sc", 0.9208, 0.2023, 0.587], ["Sc", 0.4007, 0.1663, 0.4084], ["O", 0.8158, 0.5064, 0.0322], ["O", 0.2413, 0.7704, 0.0848], ["O", 0.3402, 0.3042, 0.0789], ["O", 0.5263, 0.5038, 0.1629], ["O", 0.0447, 0.3303, 0.5139], ["O", 0.7142, 0.6257, 0.5502], ["O", 0.3204, 0.5376, 0.1366], ["B", 0.2913, 0.3138, 0.9754], ["Sc", 0.6664, 0.7363, 0.4262], ["O", 0.7211, 0.9616, 0.6789], ["O", 0.4256, 0.5424, 0.3408], ["O", 0.5002, 0.3141, 0.7879], ["O", 0.7502, 0.4215, 0.3825], ["O", 0.4259, 0.5908, 0.7305], ["O", 0.6676, 0.218, 0.8632], ["Sc", 0.9809, 0.0738, 0.368], ["Sc", 0.9024, 0.8489, 0.2358], ["B", 0.0638, 0.2384, 0.2389], ["Sc", 0.7782, 0.6092, 0.1938], ["O", 0.2315, 0.224, 0.507], ["Sc", 0.9732, 0.4188, 0.0705], ["O", 0.6219, 0.9074, 0.4493], ["B", 0.0781, 0.5581, 0.684], ["O", 0.3087, 0.6122, 0.5036], ["O", 0.6425, 0.7287, 0.7558], ["O", 0.3669, 0.9099, 0.1431], ["O", 0.0522, 0.5422, 0.5719], ["O", 0.3091, 0.7298, 0.8714], ["O", 0.8318, 0.0008, 0.3141], ["O", 0.1091, 0.2147, 0.3444], ["Sc", 0.1427, 0.3217, 0.8104], ["O", 0.8224, 0.9274, 0.1079], ["B", 0.2839, 0.8316, 0.1756], ["B", 0.8588, 0.4506, 0.3478], ["B", 0.7558, 0.7519, 0.7982], ["Sc", 0.8696, 0.2451, 0.8588], ["O", 0.9955, 0.2804, 0.7255], ["O", 0.7414, 0.1424, 0.5937], ["O", 0.4059, 0.3224, 0.531], ["B", 0.4127, 0.5922, 0.45], ["Sc", 0.1395, 0.5929, 0.4297], ["O", 0.4413, 0.5751, 0.9916], ["B", 0.3801, 0.214, 0.1535], ["O", 0.1505, 0.6404, 0.7168], ["B", 0.1388, 0.3033, 0.4354], ["O", 0.888, 0.4261, 0.6124], ["O", 0.881, 0.4584, 0.2336], ["O", 0.0326, 0.4798, 0.7577], ["B", 0.6955, 0.133, 0.9422], ["Sc", 0.247, 0.4152, 0.2328], ["O", 0.1929, 0.1331, 0.7525], ["B", 0.2959, 0.3065, 0.5729], ["O", 0.3006, 0.0035, 0.8754], ["O", 0.9445, 0.4887, 0.4198], ["Sc", 0.5869, 0.0338, 0.5756], ["O", 0.5403, 0.1051, 0.7466], ["O", 0.7952, 0.1625, 0.9994], ["Sc", 0.5149, 0.661, 0.862], ["O", 0.1016, 0.3279, 0.177], ["Sc", 0.193, 0.057, 0.5985], ["O", 0.7853, 0.7497, 0.3071], ["O", 0.2524, 0.8183, 0.2841], ["O", 0.2754, 0.8894, 0.6333], ["B", 0.5653, 0.2113, 0.796], ["O", 0.6057, 0.4696, 0.6154], ["Sc", 0.8214, 0.1022, 0.1585], ["B", 0.9377, 0.4007, 0.7231], ["O", 0.0607, 0.9148, 0.2933], ["O", 0.2602, 0.3591, 0.6725], ["O", 0.2533, 0.4181, 0.9305], ["Sc", 0.6772, 0.871, 0.033], ["O", 0.4845, 0.8955, 0.6616], ["O", 0.5717, 0.1483, 0.443], ["O", 0.5176, 0.6254, 0.4994], ["O", 0.3632, 0.2589, 0.2617], ["Sc", 0.2972, 0.7125, 0.6995]]}, "run_times": ["r²SCAN and HSE06 on the channel's crystal in our DFT code (4 atoms): 11 s on 16 vCPUs (Intel Xeon).", "melt, quench and vibrations of the glass with PET-MAD, 6 runs (120 atoms): 2,685 to 4,186 s each on 4 vCPUs (AMD EPYC).", "r²SCAN relaxation of the glass in our DFT code, 6 runs (120 atoms): 204 to 570 s each on 16 vCPUs (AMD EPYC, Intel Xeon).", "levels of the glass in our DFT code, once with HSE06 and twice with dielectric-dependent PBE0, 6 runs (120 atoms): 371 to 1,030 s each on 16 vCPUs (AMD EPYC, Intel Xeon).", "melt and quench of the insulator on the channel with PET-MAD, 10 runs (302 atoms): 877 to 1,706 s each on 16 vCPUs (AMD EPYC, Intel Xeon).", "r²SCAN relaxation of the stack in our DFT code, 10 runs (392 atoms): 403 to 826 s each on 16 vCPUs (AMD EPYC, Intel Xeon)."]}